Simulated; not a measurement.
{"material": "amorphous As₃₀Ge₂₀Te₃₉S₁₁", "family": "selector and phase-change alloys", "design": {"base": "Te", "second": "S", "second_percent": 11, "third": "As", "third_percent": 30, "fourth": "Ge", "fourth_percent": 20}, "nominal_atomic_percent": {"As": 30.0, "Ge": 20.0, "S": 11.0, "Te": 39.0}, "method": "One cell of this glass, which learned potentials quenched from the melt and DFT then relaxed. One cell's values scatter about the glass's. The melts were cooled under a load, which was chosen to bring six trial glasses near their measured densities. So fast a quench leaves more disorder than a real glass has, and the composition may really crystallise or unmix. VASP then calculated the cells in r²SCAN+rVV10 at one k-point, without spin. A cell counts as relaxed if no force is over 0.15 eV/Å. A learned potential proposes how the ions follow a strain or a field, and directions in which it slides are pinned. That can leave one cell's modulus a fifth too high. The moduli are Voigt's averages, an upper bound. Neighbours are counted within 0.4 Å of the sum of their covalent radii but not across four-membered rings, and their means are over the atoms. The mean bond length averages each kind of bond's median. The formation energy is from the elements' crystals and molecules, whose runs had their own cutoff and k-meshes, with no correction. The electrons' responses are plain r²SCAN's. The spectrum is of independent electrons on a finer mesh, with the empty bands raised by HSE06's shift. Tauc's line is fitted where α is 100,000 to 400,000 per cm. The index is at 1550 nm, from that spectrum alone. The index leaves out the defects' absorption, below the Tauc gap or under 0.25 eV in r²SCAN. A nearly gapless cell's index can be a fifth from the others'.", "check_against_measurements": {"summary": "Against measurements on chalcogenide films and glasses, this method's mean error, and its root-mean-square error in a change, were: density 3% low and 4% (32 cases, and 1 with no value); Young's modulus 14% low and 20% (32 cases); index 7% high and 11% (18 cases); dielectric constant κ 4% high and 24% (8 cases, and 2 with no value); Tauc gap 22% low and 29% (27 cases). Over amorphous materials of all sorts, they were 1% high and 2% for 50 bond lengths, and 1% high and 13% for 53 coordination numbers. Between like materials the Tauc gap did no better than predicting no change. There were too few cases to judge dielectric constant κ. No formation energy or thermal conductivity was compared.", "properties": {"density": {"bar": "met", "least_change_taken_as_resolved": "10%"}, "Young's modulus": {"bar": "missed, with an error in a change of 20%, against a bar of 13% and 44% for predicting no change", "least_change_taken_as_resolved": "22%"}, "refractive index": {"bar": "missed, with an error in a change of 11%, against a bar of 3.5% and 22% for predicting no change", "least_change_taken_as_resolved": "13%"}, "mean bond length": {"bar": "missed, with an error in a change of 2.7% among films, against a bar of 2% and 22% for predicting no change", "least_change_taken_as_resolved": "4%"}, "mean coordination number": {"bar": "missed, with an error in a change of 13% (15% among films), against a bar of 10% and 69% for predicting no change", "least_change_taken_as_resolved": "17%"}}, "failed": {"Tauc gap, between like materials": "an error in a change of 29%, against a bar of 9% and 24% for predicting no change"}}, "atoms_in_the_cell": {"As": 30, "Ge": 20, "S": 11, "Te": 39}, "density_g_per_cm3": 4.91, "youngs_modulus_gpa": 21.406, "mean_coordination": 2.72, "mean_bond_length_angstrom": 2.557, "formation_energy_ev_per_atom": 0.034, "refractive_index": 3.85, "tauc_gap_ev": 0.811, "bulk_modulus_gpa": 16.64, "shear_modulus_gpa": 8.325, "electronic_dielectric_constant": 12.656, "hse06_gap_between_levels_at_gamma_ev": 0.986, "failures": [], "structure_from_the_learned_potential": {"cubic_cell_side_angstrom": 14.42, "positions_angstrom": {"As": [[5.138, 12.438, 3.642], [13.178, 4.29, 10.381], [9.076, 12.645, 5.026], [13.921, 8.924, 5.339], [9.896, 12.929, 9.186], [3.649, 5.312, 6.428], [0.302, 11.415, 2.843], [9.122, 2.538, 6.048], [4.522, 12.958, 1.285], [7.27, 10.37, 7.293], [1.013, 0.034, 13.979], [11.857, 5.675, 6.329], [7.158, 13.83, 6.06], [5.15, 8.608, 9.563], [9.28, 9.311, 14.009], [0.86, 8.077, 8.922], [8.29, 2.322, 8.368], [10.217, 3.814, 11.067], [12.448, 6.638, 9.802], [5.614, 4.783, 7.827], [1.825, 2.035, 0.81], [2.928, 10.113, 1.483], [4.085, 5.188, 0.555], [0.901, 1.268, 2.971], [4.322, 10.077, 3.547], [5.601, 12.159, 6.973], [3.719, 1.162, 7.346], [2.996, 13.269, 4.667], [1.778, 13.413, 2.518], [10.614, 2.342, 9.122]], "Ge": [[9.085, 12.455, 0.99], [12.381, 2.856, 1.337], [8.097, 5.759, 13.043], [2.342, 10.387, 12.172], [11.614, 1.015, 4.72], [13.214, 3.269, 12.677], [10.057, 6.022, 9.996], [14.249, 8.657, 0.549], [7.987, 14.277, 8.306], [6.468, 5.744, 0.514], [4.939, 1.103, 13.622], [11.084, 7.67, 13.811], [13.885, 9.704, 7.689], [4.432, 8.762, 0.087], [9.523, 4.985, 6.109], [10.253, 11.053, 12.53], [6.845, 4.749, 3.848], [2.15, 2.111, 10.733], [12.596, 8.031, 11.824], [12.722, 4.425, 4.405]], "S": [[8.629, 6.021, 4.324], [10.544, 12.963, 13.744], [11.22, 4.145, 2.729], [11.342, 2.602, 13.804], [4.61, 9.892, 12.575], [3.627, 6.864, 13.544], [5.031, 0.738, 1.441], [7.285, 4.079, 1.743], [13.02, 2.574, 5.632], [10.094, 5.671, 14.094], [12.453, 7.447, 1.171]], "Te": [[12.447, 10.559, 11.077], [13.01, 13.544, 6.133], [8.384, 11.466, 10.757], [4.633, 6.087, 9.944], [13.793, 11.221, 0.365], [1.592, 7.987, 2.326], [6.561, 8.144, 1.514], [0.625, 5.178, 3.663], [8.471, 7.71, 11.33], [1.467, 0.671, 8.567], [2.373, 2.996, 5.946], [12.363, 11.786, 4.147], [5.715, 13.396, 9.336], [0.176, 4.104, 0.437], [7.98, 10.249, 4.758], [4.199, 3.501, 12.894], [3.68, 2.115, 3.673], [4.814, 2.67, 9.197], [8.534, 6.471, 7.984], [10.546, 0.408, 10.903], [9.986, 10.236, 1.948], [1.313, 4.674, 10.159], [4.655, 6.146, 4.148], [7.662, 3.541, 11.656], [0.468, 11.994, 8.223], [0.64, 7.726, 12.632], [6.765, 12.257, 14.097], [6.661, 2.475, 5.06], [14.201, 0.981, 11.805], [5.479, 8.479, 6.986], [11.338, 8.167, 5.606], [12.753, 0.46, 2.18], [0.937, 7.008, 6.436], [7.368, 0.511, 12.877], [3.201, 13.798, 12.605], [2.46, 10.732, 5.352], [2.719, 10.02, 9.405], [8.737, 14.191, 2.863], [11.345, 9.443, 8.304]]}}, "structure_relaxed_by_dft": {"cubic_cell_side_angstrom": 14.508, "positions_angstrom": {"As": [[5.216, 12.607, 3.697], [13.255, 4.344, 10.432], [9.219, 12.663, 5.073], [13.926, 9.139, 5.561], [9.876, 13.063, 9.337], [3.738, 5.303, 6.358], [0.4, 11.55, 2.89], [9.228, 2.538, 6.283], [4.797, 13.004, 1.234], [7.086, 10.563, 7.145], [0.738, 0.054, 14.014], [12.009, 5.711, 6.427], [7.289, 13.922, 6.093], [5.199, 8.677, 9.487], [9.426, 9.266, 14.158], [0.948, 8.166, 8.999], [8.292, 2.315, 8.601], [10.229, 3.878, 11.239], [12.508, 6.681, 9.85], [5.681, 4.827, 7.84], [1.784, 1.97, 0.827], [2.971, 10.253, 1.467], [4.126, 5.135, 0.615], [0.799, 1.243, 3.003], [4.273, 10.267, 3.628], [5.513, 12.384, 6.724], [3.822, 1.163, 7.377], [3.062, 13.56, 4.578], [1.804, 13.558, 2.422], [10.644, 2.312, 9.348]], "Ge": [[9.118, 12.269, 1.136], [12.509, 3.014, 1.352], [8.102, 5.776, 13.175], [2.433, 10.348, 12.209], [11.498, 1.315, 4.637], [13.357, 3.434, 12.753], [10.103, 6.063, 10.093], [14.396, 8.688, 0.547], [7.918, 14.357, 8.423], [6.498, 5.755, 0.565], [4.792, 1.024, 13.473], [11.2, 7.608, 13.908], [13.919, 9.872, 7.963], [4.47, 8.782, 0.135], [9.641, 5.012, 6.225], [10.253, 11.076, 12.665], [6.997, 4.719, 3.874], [2.23, 2.187, 10.782], [12.695, 8.011, 11.911], [12.883, 4.537, 4.448]], "S": [[8.751, 6.015, 4.409], [10.488, 12.935, 13.941], [11.361, 4.301, 2.763], [11.497, 2.746, 13.891], [4.648, 9.723, 12.588], [3.62, 6.862, 13.751], [5.435, 0.651, 1.14], [7.413, 4.091, 1.755], [13.132, 2.657, 5.614], [10.059, 5.721, 14.331], [12.639, 7.388, 1.137]], "Te": [[12.483, 10.591, 11.227], [12.739, 13.84, 6.064], [8.389, 11.53, 10.878], [4.578, 6.147, 9.863], [13.961, 11.233, 0.314], [1.647, 8.145, 2.396], [6.603, 8.171, 1.545], [0.69, 5.189, 3.6], [8.547, 7.725, 11.478], [1.54, 0.752, 8.596], [2.583, 2.954, 5.771], [12.507, 11.997, 4.043], [5.603, 13.447, 9.346], [0.273, 4.164, 0.479], [8.038, 10.33, 4.684], [4.277, 3.571, 12.96], [3.902, 2.006, 3.489], [4.882, 2.709, 9.212], [8.61, 6.562, 8.048], [10.545, 0.36, 11.102], [10.267, 10.118, 2.018], [1.293, 4.741, 10.24], [4.771, 6.111, 4.092], [7.728, 3.533, 11.919], [0.262, 12.149, 8.615], [0.68, 7.72, 12.703], [6.781, 11.703, 0.091], [6.862, 2.414, 5.063], [14.318, 1.163, 11.788], [5.415, 8.546, 6.893], [11.393, 8.21, 5.815], [12.848, 0.572, 2.172], [0.992, 7.236, 6.525], [6.668, 0.145, 12.013], [2.958, 13.779, 12.81], [2.336, 11.028, 5.306], [2.853, 10.116, 9.4], [8.836, 14.134, 2.884], [11.364, 9.492, 8.558]]}}, "run_times": ["melt and quench on a learned NEP in LAMMPS, and an anneal on PET-MAD-S 1.6, 6 runs (100 atoms): 1,171 to 1,204 s each on 4 vCPUs (AMD EPYC).", "r²SCAN+rVV10 relaxation in VASP, 6 runs (100 atoms): 620 to 1,590 s each on 16 vCPUs (AMD EPYC, Intel Xeon).", "r²SCAN response to a field in VASP, with no result, 3 runs: 122 to 8,203 s each on 16 vCPUs (AMD EPYC, Intel Xeon).", "r²SCAN+rVV10 elastic constants in VASP, 6 runs (100 atoms): 888 to 1,666 s each on 16 vCPUs (AMD EPYC, Intel Xeon).", "HSE06 levels in VASP, 4 runs (100 atoms): 193 to 360 s each on 16 vCPUs (AMD EPYC, Intel Xeon).", "r²SCAN optical spectrum in VASP, 4 runs (100 atoms): 545 to 1,055 s each on 16 vCPUs (AMD EPYC, Intel Xeon).", "r²SCAN response to a field in VASP (100 atoms): 1,540 s on 16 vCPUs (Intel Xeon).", "r²SCAN+rVV10 force constants in VASP (100 atoms): 642 s on 16 vCPUs (Intel Xeon)."]}